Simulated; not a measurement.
{"formula": "Rb3Tl4InI8", "space_group": "R-3m", "property": "relaxed structure and formation energy", "method": {"name": "r²SCAN+rVV10", "program": "our DFT code"}, "notes": ["A learned potential took the relaxation's first steps, and DFT finished it. No distortion of lower symmetry was looked for, except any that an order of spins or orbitals brings, so the crystal may be unstable against one.", "The values with spin–orbit coupling rest on a further run, with no atom moved. All the others leave it out. In our tests on six compounds, our DFT code and VASP differed by 0.01 eV per atom on average in the coupling's effect on the formation energy.", "The hull is built from a list of measured and predicted phases of these elements, in the same method. Most of those were relaxed by a learned potential and then loosely by DFT, which in a few left the potential's cell as it was.", "Without spin–orbit coupling, which lowers free atoms of Tl, Pb, Bi and Po, the cohesive energy is too high.", "A label such as Tl1 counts that element's sites, in the structure's order.", "The formation energy is relative to bcc Rb, hcp Tl, fcc In and solid I₂.", "Our list of phases has no other structure of this formula, so none was compared.", "Without spin–orbit coupling, the gap in r²SCAN+rVV10 of a halide of Tl or Pb is typically about 10% too narrow.", "With spin–orbit coupling a gap in r²SCAN+rVV10 is usually too narrow, so it needn't be nearer the real one than the gap without."], "caution": "Some of these results are doubtful; see the notes after them.", "structure": {"cell": {"a": 10.006, "c": 24.586}, "sites": [["Rb", "9d", 0.5, 0, 0.5], ["Tl", "3a", 0, 0, 0], ["Tl", "9e", 0.5, 0, 0], ["In", "3b", 0, 0, 0.5], ["I", "6c", 0, 0, 0.2538], ["I", "18h", 0.1637, 0.8363, 0.5855]], "relaxed_in": "r²SCAN+rVV10", "before_relaxation": {"source": "a calculated one from the Alexandria database", "space_group": "R-3m", "cell": {"a": 10.231, "c": 25.056}, "sites": [["Rb", "9d", 0.5, 0, 0.5], ["Tl", "3a", 0, 0, 0], ["Tl", "9e", 0.5, 0, 0], ["In", "3b", 0, 0, 0.5], ["I", "6c", 0, 0, 0.2539], ["I", "18h", 0.1636, 0.8364, 0.5854]]}}, "values": {"formation_energy_eV_per_atom": -1.042, "energy_above_hull_meV_per_atom": 26, "cohesive_energy_eV_per_atom": 2.68, "band_gap_eV": 2.43, "density_g_per_cm3": 5.15, "volume_Å3_per_atom": 44.42, "magnetic_order": "none", "formation_energy_with_spin_orbit_eV_per_atom": -0.992, "band_gap_with_spin_orbit_eV": 1.98, "dimensions_of_bonding": 3, "is_polar": false, "nearest_neighbours_Å": {"Tl–I": 3.49, "In–I": 3.53, "Rb–I": 3.59}, "neighbours": {"Rb": "6 I (4 at 3.59 and 2 at 3.60 Å) [RbI₆ octahedron]", "Tl1": "6 I at 3.55 Å [TlI₆ octahedron]", "Tl2": "6 I at 3.49 Å [TlI₆ octahedron]", "In": "6 I at 3.53 Å [InI₆ octahedron]", "I1": "3 Tl at 3.49 Å and 3 Rb at 3.60 Å", "I2": "3 Tl (2 at 3.49 and 1 at 3.55 Å), 1 In at 3.53 Å and 2 Rb at 3.59 Å"}, "lowest_mixture_of_other_formulas": [{"formula": "TlI", "space_group": "Cmcm", "share_of_atoms": 0.5, "formation_energy_eV_per_atom": -0.724, "structure_is_from": "the Materials Project"}, {"formula": "RbI", "space_group": "Fm-3m", "share_of_atoms": 0.375, "formation_energy_eV_per_atom": -1.71, "structure_is_from": "the Materials Project"}, {"formula": "InI", "space_group": "Cmcm", "share_of_atoms": 0.125, "formation_energy_eV_per_atom": -0.522, "structure_is_from": "the Materials Project"}], "energy_above_that_mixture_meV_per_atom": 26}, "notes_on_the_results": {"notes": ["Through its 6 I, Tl1 shares edges with 6 Tl, and corners with 6 In. Through its 6 I, Tl2 shares edges with 6 Tl and 2 In. Through its 6 I, In shares edges with 6 Tl, and corners with 6 Tl. That count leaves out Rb.", "No moments survive from a start with parallel spins.", "Whether the band gap is direct is left open, since the calculated cell is nearly 4 copies of a smaller one, whose bands it folds together."], "on_the_method": {"known_error": "On compounds with a large volume per atom in our tests, it missed measured formation enthalpies by 0.06 eV per atom and volumes by 1.7% on average. Its competing phases and elements may have used any of our builds. Put on one zero, their energies agreed within 0.13 meV per atom in nine of ten, but about one magnetic run in fifty ended in another state."}}, "run_times": {"relaxation_and_ground_state": ["The learned potential PET-MAD, first guess at the structure, which DFT may not use (16 atoms): 8 s on 4 vCPUs (Intel Xeon).", "Our DFT code, r²SCAN+rVV10 single point, 2 runs (16 atoms): 10 s (2×2×2 k-mesh) and 20 s (16 k-points, spin-polarised) on 4 vCPUs (Intel Xeon).", "Our DFT code, r²SCAN+rVV10 relaxation, 2 runs (16 atoms): 12 s (16 k-points, 6 steps) and 18 s (4×4×4 k-mesh, 2 steps) on 16 vCPUs (Intel Xeon).", "Our DFT code, r²SCAN+rVV10 single point with band energies (16 atoms, 16 k-points, bands at 13 k-points): 9 s on 16 vCPUs (Intel Xeon).", "Our DFT code, r²SCAN+rVV10 single point with band energies (16 atoms, 16 k-points, bands at 3 k-points): 10 s on 4 vCPUs (Intel Xeon).", "Our DFT code, r²SCAN+rVV10+SOC single point with band energies, 2 runs (16 atoms, 2×2×2 k-mesh): 21 s (with a search for the band edges over many further k-points) and 27 s (bands at 7 k-points) on 16 vCPUs (Intel Xeon).", "Together these used 26 vCPU-minutes."]}}